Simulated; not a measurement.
{"formula": "LiCr2VO6", "space_group": "R3", "property": "effective masses", "method": {"name": "r²SCAN+U without spin–orbit coupling or phonons, as the bare bands' conductivity masses, averaged over each edge's carriers at 300 K", "program": "The DFT code and BoltzTraP2 26.3.1"}, "notes": ["A carrier's mass is the harmonic mean over directions.", "The distance to the next band is the least at one k-point, among the states within 0.1 eV of the edge.", "A density-of-states mass is that of one band with both spins which would hold as many carriers.", "The moments are held in their order, which a real crystal may have lost at 300 K. Another order, even of nearly the same energy, can halve or double a heavy mass.", "These masses can depend strongly on the U, and with the same U two codes differed by a quarter in one of our tests. Real carriers in such a crystal may hop as small polarons, which are left out.", "Coordinates of k are in the reciprocal axes of the conventional cell.", "The remaining notes are on the crystal's structure and ground state.", "In our tests on oxides, the gap in r²SCAN with a U missed measured ones by 0.5 eV on average, and was about as often too wide as too narrow.", "r²SCAN+U can choose the wrong magnetic order, or give one to a crystal that really has none."], "caution": "Some of these results are doubtful; see the notes after them.", "structure": {"cell": {"a": 4.945, "c": 13.608}, "sites": [["Li", "3a", 0, 0, 0], ["Cr", "3a", 0, 0, 0.2236], ["Cr", "3a", 0, 0, 0.7201], ["V", "3a", 0, 0, 0.5207], ["O", "9b", 0.0111, 0.3333, 0.1331], ["O", "9b", 0.0501, 0.6834, 0.2904]], "relaxed_in": "r²SCAN+U (U = 1 eV on Cr and 1 eV on V)", "starting_structure": "a calculated one from the Alexandria database"}, "values": {"electron_mass_mₑ": 11, "electron_masses_by_direction_mₑ": {"in the ab plane": 21, "along c": 6.0}, "electron_density_of_states_mass_mₑ": 14, "effective_density_of_conduction_states_at_300_K_per_cm3": 1.3e+21, "conduction_bottom_at": "near k = (0.02, 0, 1.39)", "distance_to_the_next_conduction_band_of_its_spin_eV": 0.0, "distance_to_the_conduction_bottom_of_the_other_spin_eV": 0.28, "hole_mass_mₑ": 3.7, "hole_masses_by_direction_mₑ": {"in the ab plane": 5.1, "along c": 2.4}, "hole_density_of_states_mass_mₑ": 3.6, "effective_density_of_valence_states_at_300_K_per_cm3": 1.7e+20, "valence_top_at": "near k = (0, 0, 0.96)", "distance_to_the_next_valence_band_of_its_spin_eV": 0.12, "distance_to_the_valence_top_of_the_other_spin_eV": 1.43}, "ground_state": {"method": "r²SCAN+U", "program": "dft", "energy_above_hull_meV_per_atom": 56, "magnetic_order": "ferromagnetic"}, "notes_on_the_results": {"notes": ["HSE06 puts the conduction bottom at zone-boundary point k = (0, 0.5, 1), so the electrons' masses may differ from these.", "The gap of these bands, 1.23 eV, is well under HSE06's, 2.52, but HSE06 can overstate the gaps of such compounds, so either may be the nearer."], "on_the_method": {"known_error": "We have no test on magnets or on bands as narrow as its electrons' and holes', whose masses depend strongly on the functional and the U, and whose real carriers often hop as small polarons."}}, "run_times": {"this_property": ["r²SCAN+U single point with band energies, 6 runs (10 atoms, 8×8×8 k-mesh, spin-polarised): from 12 s (bands at 1 k-point) to 29 s (bands at 299 k-points) on 16 vCPUs (Intel Xeon), summing to 2.3 min.", "BoltzTraP2, band interpolation and Boltzmann transport (10 atoms, 7 bands, 450 irreducible k-points): 13 s on 4 vCPUs (AMD EPYC).", "Together these used 37 vCPU-minutes."]}}